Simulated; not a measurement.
{"reaction": "[La(C₆H₄O₂)(H₂O)₆]⁺ + C₆H₄O₂²⁻ ⇌ [La(C₆H₄O₂)₂(H₂O)₅]⁻ + H₂O", "what": "Binding of C₆H₄O₂²⁻, to give La(III) with 2 × catecholate, at a net charge of −1", "ligand": {"name": "catecholate", "as_a_neutral_molecule": "C₆H₆O₂", "SMILES_without_its_movable_protons,_and_with_its_donors_numbered": "[O-:1]c1ccccc1[O-:2]"}, "about": "An equilibrium in water at 25 °C and infinite dilution, of the sort that decides what wet etches, cleans and polishes dissolve and keep in solution. A complex here has one central atom, and is given in its lowest form found, with whatever number of bound waters that has. Ions and ligands are crossed to fill series, so many of these species would really precipitate, polymerise or react further, or form too slowly to be seen, and none of that is considered.", "series": ["Binding of C₆H₄O₂²⁻, to give M(III) with 2 × catecholate, at a net charge of −1", "Binding of L, with a charge of −2, to give La(III) with 2 × L, at a net charge of −1", "Binding of C₆H₄O₂²⁻, to give La(III) with n × catecholate, at a net charge of +3 − 2n"], "method": {"solvent": "There are two models of the water, both inside a continuum. The fuller one gives each solute 12 explicit outer waters, beyond any that are bound to its centre. The other has no outer waters. The continuum has no hydrogen bonds, and hydrates small or highly charged ions too weakly, so without outer waters a reaction that neutralises charge is often too favourable by many powers of ten.", "structures": "The learned potential OrbMol-v2, with a cheap continuum and corrections from DFT, searched the number of bound waters, the donors, the protons' places, the shape and the conformation. The lowest forms were then relaxed in B3LYP-D4 by PySCF, in C-PCM water with SMD's radii, with def2-SVP on H to F, def2-TZVP on heavier atoms (less the main groups' f functions), and diffuse functions on N, chalcogens and halogens. They were ranked by their free energy in ωB97M-V, the main method, less 8 kJ/mol for each bound water, which is our estimate of its gain from outer waters. The lowest was given outer waters, as were any close second and any likely form with one or two more bound waters, which may last only among outer ones. The lowest of those was then taken, by that method and the potential's vibrations, or by DFT's own where those were in doubt. It's used in every method. The model with no outer waters uses the form from which that cluster was begun, which needn't be its own lowest. Except under its clusters, a species is described below as it is with no outer waters.", "outer_waters": "The learned potential searched about 250 arrangements of the outer waters on that form, and B3LYP-D4 relaxed the whole of the likeliest cluster in which the solute keeps its protons and ligands. Its vibrations are from one-sided differences of DFT's forces, less the potential's estimate of their anharmonic error. A solute X has the chemical potential of X(H₂O)₁₂, less that of (H₂O)₁₂ at a twelfth of the liquid's concentration. One minimum so stands for the liquid's many arrangements. Bound waters may come off as it relaxes, which leaves more than 12 outer ones, and those further ones are subtracted at water's own chemical potential. The solute's conformation isn't searched again among the waters, so it may keep an inner hydrogen bond that they would really open. A free ligand, or an ion with only water's ligands, usually has the mean of two or three independent searches. Any CCSD(T) value with outer waters is ωB97M-V's, plus what CCSD(T) changes in the reaction without them, in which each proton is for this counted as H₃O⁺ less H₂O. There is none if a species has another form among the waters.", "free_energies": "All methods share the terms for nuclear motion: a rigid rotor with B3LYP-D4's unscaled harmonic vibrations, from differences of its forces, with Grimme's free-rotor entropy for modes under about 100 cm⁻¹. Small imaginary wavenumbers, which waters' nearly free turns often give, count as real. The terms include the spin's multiplicity and the symmetry number, which for a complex and its clusters is that of its donors on the nearest ideal polyhedron, halved if it's chiral and its ligand isn't. A linear complex has the whole molecule's, if that is larger. Other forms, conformers and orbital degeneracy aren't counted. Solutes are at 1 mol/L, and water is the pure liquid.", "stand_ins": "So it searched again, with a closed-shell element standing in for the centre, for the forms and outer waters of [La(C₆H₄O₂)(H₂O)₇]⁺, and for the forms and outer waters of [La(C₆H₄O₂)₂(H₂O)₅]⁻. DFT relaxed both results with the real element, and the second was taken if it was clearly lower or a new form.", "energies": "Final energies are single points by PySCF, in the def2-TZVPD basis with density fitting, in SMD's continuum of water at 25 °C, with SMD18's radii for Br and I and at least 2 Å for each metal. Elements past Kr have def2's scalar-relativistic core potentials, and there is no other relativity, no spin–orbit coupling and no counterpoise correction. The second continuum is C-PCM, with 1.2 times the van der Waals radii (1.32 Å for H, and at least 2.4 Å for metals) and no surface tensions. The values in a vacuum are on the same structures. There most ions with two or more negative charges don't bind their last electrons, which only the basis holds in.", "water": "With outer waters, a water molecule's chemical potential is the step from (H₂O)₁₂ to (H₂O)₁₃, by the means of about 16 searches of each. Without them, it's that of one molecule in the continuum, at 55.34 mol/L.", "properties": "Charges, spins and Wiberg's bond orders are of ωB97M-V's orbitals in SMD, in intrinsic atomic orbitals that are built on the free atoms' Hartree–Fock orbitals. The frontier levels are that calculation's too, where the lowest empty one is often a diffuse state, and the dipole is about the centre of mass.", "tests": "Of 464 species that were searched again with twice the starts, 13 came out over 14 kJ/mol lower with outer waters, which is 2.5 powers of ten in a constant, and 13 as much higher. The largest fall was 25 kJ/mol. Of 925 searches of outer waters on ions that had several, 1 ended over 25 kJ/mol above their middle one, or the lower of two. Such a stray is left out, but wouldn't be noticed in a complex with a ligand, which nearly always has only one. In 189 reactions with no outer waters, ωB97M-V/def2-QZVPPD was 2.9 kJ/mol from the main method on average (4.2% of their free energies' mean size). In 189 reactions with no outer waters, ωB97M-V by Psi4 was 0.9 kJ/mol from the main method on average (1.3% of their free energies' mean size).", "runs": "The runs below include those on rival forms, whose warnings needn't apply to the forms that are used."}, "results": [{"model": "with 12 outer waters", "equation": "[La(C₆H₄O₂)(H₂O)₆]⁺ + C₆H₄O₂²⁻ ⇌ [La(C₆H₄O₂)₂(H₂O)₅]⁻ + H₂O", "known_error": "Against 553 binding constants that were measured, or follow from measured constants, ωB97M-V's values with 12 outer waters were 2.5 powers of ten off on average (50% of their mean size), with a mean error of +1.8. The other methods' average misses were: PBE0-D3(BJ) 3.3, r²SCAN-D4 2.9, CCSD(T) 2.5 (on 131). Between like-charged cases that differ only in the ion or the ligand, the 2741 changes were off by 67% of their measured mean size, and 92% of the 1754 of a power of ten or more had the right sign. Within one oxidation state, the 2708 changes were off by 67% of their measured mean size, and 92% of the 1736 of a power of ten or more had the right sign. The check of ωB97M-V, whose marks were 2 powers of ten, 50% and 85%, was missed. For the 172 with a ligand that we class, like this one, as binding by two donors, the mean error was +2.3, with a standard deviation of 1.8. For the 7 with this case's charges, the mean error was +0.3, with a standard deviation of 2.8. For the 10 with this ion, the mean error was +0.7, with a standard deviation of 3.6. For the 9 with this ligand, the mean error was +2.7, with a standard deviation of 2.2.", "scatter": "Independent searches of one solute's outer waters scatter by about 6 kJ/mol, which here is a standard deviation of about 1.5 in the value.", "log₁₀ K of binding": {"ωB97M-V": 7.4, "PBE0-D3(BJ)": 6.5, "r²SCAN-D4": 6.4}, "agreement": "The 3 methods agree in sign, and span 1.0, or 14% of ωB97M-V's value. They share the structures and the model of the water, whose errors aren't in that spread."}, {"model": "with no outer waters", "equation": "[La(C₆H₄O₂)(H₂O)₇]⁺ + C₆H₄O₂²⁻ ⇌ [La(C₆H₄O₂)₂(H₂O)₅]⁻ + 2 H₂O", "known_error": "Against 553 binding constants that were measured, or follow from measured constants, ωB97M-V's values with no outer waters were 9.3 powers of ten off on average (185% of their mean size), with a mean error of +9.3. The other methods' average misses were: PBE0-D3(BJ) 10.0, r²SCAN-D4 10.1, LC-ωPBE-D3(BJ) 10.4, CCSD(T) 9.1 (on 188). Between like-charged cases that differ only in the ion or the ligand, the 2741 changes were off by 121% of their measured mean size, and 93% of the 1754 of a power of ten or more had the right sign. Within one oxidation state, the 2708 changes were off by 120% of their measured mean size, and 93% of the 1736 of a power of ten or more had the right sign. The check of ωB97M-V, whose marks were 2 powers of ten, 50% and 85%, was missed. For the 172 with a ligand that we class, like this one, as binding by two donors, the mean error was +9.8, with a standard deviation of 4.6. For the 7 with this case's charges, the mean error was +9.1, with a standard deviation of 3.3. For the 10 with this ion, the mean error was +6.9, with a standard deviation of 5.5. For the 9 with this ligand, the mean error was +15.7, with a standard deviation of 6.3.", "log₁₀ K of binding": {"ωB97M-V": 15.0, "PBE0-D3(BJ)": 15.5, "r²SCAN-D4": 15.4, "LC-ωPBE-D3(BJ)": 15.5}, "agreement": "The 4 methods agree in sign, and span 0.5, or 3% of ωB97M-V's value. They share the structures and the model of the water, whose errors aren't in that spread.", "in_another_continuum": {"ωB97M-V in C-PCM": 26.3}}], "free_energy's_parts_kJ_per_mol": {"ωB97M-V energy in a vacuum": -1090.9, "ωB97M-V SMD solvation": 996.1, "B3LYP-D4 nuclear motion, with spin and symmetry": 8.9, "total with no outer waters": -85.9, "ωB97M-V change to the model with outer waters": 43.4, "total with 12 outer waters": -42.5}, "species": [{"species": "[La(C₆H₄O₂)(H₂O)₇]⁺", "spin": "singlet", "coordination_number": 9, "shape": "capped square antiprismatic", "bonds_to_the_centre": [{"donor": "phenolic O of C₆H₄O₂", "B3LYP-D4_lengths_Å": [2.473, 2.512], "ωB97M-V_bond_orders": [0.39, 0.34]}, {"donor": "H₂O", "B3LYP-D4_lengths_Å": [2.661, 2.665, 2.67, 2.687, 2.702, 2.741, 2.803], "ωB97M-V_bond_orders": [0.25, 0.24, 0.24, 0.23, 0.22, 0.2, 0.18]}], "ωB97M-V_charges_e": {"La": 1.67, "C₆H₄O₂": -1.37, "H₂O, on average": 0.1}, "most_positive_proton": {"on": "O", "ωB97M-V_charge_e": 0.425, "B3LYP-D4_bond_length_Å": 0.97}, "ωB97M-V_levels_eV": {"highest filled": -7.229, "lowest empty": 0.361}, "ωB97M-V_dipole_D": 19.81, "ωB97M-V_SMD_solvation_energy_kJ_per_mol": -443.8, "B3LYP-D4_zero_point_energy_kJ_per_mol": 659.1, "symmetry_number": 1, "searched": {"relaxations by the learned potential": 704, "constitutions ranked by DFT": 105, "forms that DFT began to relax": 19}, "other_forms": [{"form": "[La(C₆H₄O₂)(H₂O)₆]⁺", "spin": "singlet", "shape": "dodecahedral", "donors": {"phenolic O of C₆H₄O₂": 2, "H₂O": 6}, "free_energy_above_it_with_no_outer_waters_kJ_per_mol": {"ωB97M-V": 1.7, "PBE0-D3(BJ)": -0.4, "r²SCAN-D4": 4.2, "LC-ωPBE-D3(BJ)": -1.2}}, {"form": "[La(C₆H₄O₂)(H₂O)₅]⁺", "spin": "singlet", "shape": "capped octahedral", "donors": {"phenolic O of C₆H₄O₂": 2, "H₂O": 5}, "free_energy_above_it_with_no_outer_waters_kJ_per_mol": {"ωB97M-V": 0.5, "PBE0-D3(BJ)": -4.0, "r²SCAN-D4": 4.4, "LC-ωPBE-D3(BJ)": -6.6}}], "its_clusters_with_outer_waters": [{"its_form_in_this_cluster": {"form": "[La(C₆H₄O₂)(H₂O)₆]⁺", "spin": "singlet", "shape": "dodecahedral", "donors": {"phenolic O of C₆H₄O₂": 2, "H₂O": 6}}, "hydrogen_bonds_given_to_the_outer_waters": 11, "hydrogen_bonds_taken_from_them": 8, "ωB97M-V_charge_on_them_e": 0.12, "B3LYP-D4_bonds_to_the_centre_Å": {"phenolic O of C₆H₄O₂": [2.475, 2.492], "H₂O": [2.619, 2.651, 2.692, 2.713, 2.713, 2.731]}, "ωB97M-V_chemical_potential_less_that_with_no_outer_waters_kJ_per_mol": -38.4}]}, {"species": "C₆H₄O₂²⁻", "spin": "singlet", "ωB97M-V_most_negative_donor's_charge_e": -0.92, "ωB97M-V_levels_eV": {"highest filled": -6.271, "lowest empty": 1.374}, "ωB97M-V_dipole_D": 12.17, "ωB97M-V_SMD_solvation_energy_kJ_per_mol": -926.7, "B3LYP-D4_zero_point_energy_kJ_per_mol": 218.0, "symmetry_number": 2, "searched": {"relaxations by the learned potential": 132, "constitutions ranked by DFT": 1, "forms that DFT began to relax": 3}, "its_clusters_with_outer_waters": [{"hydrogen_bonds_given_to_the_outer_waters": 0, "hydrogen_bonds_taken_from_them": 6, "ωB97M-V_charge_on_them_e": -0.68, "ωB97M-V_chemical_potential_less_that_with_no_outer_waters_kJ_per_mol": -67.7}, {"hydrogen_bonds_given_to_the_outer_waters": 0, "hydrogen_bonds_taken_from_them": 6, "ωB97M-V_charge_on_them_e": -0.68, "ωB97M-V_chemical_potential_less_that_with_no_outer_waters_kJ_per_mol": -67.4}, {"hydrogen_bonds_given_to_the_outer_waters": 0, "hydrogen_bonds_taken_from_them": 6, "ωB97M-V_charge_on_them_e": -0.65, "ωB97M-V_chemical_potential_less_that_with_no_outer_waters_kJ_per_mol": -65.4}]}, {"species": "[La(C₆H₄O₂)₂(H₂O)₅]⁻", "spin": "singlet", "coordination_number": 9, "shape": "distorted capped square antiprismatic", "bonds_to_the_centre": [{"donor": "phenolic O of C₆H₄O₂", "B3LYP-D4_lengths_Å": [2.497, 2.503, 2.523, 2.56], "ωB97M-V_bond_orders": [0.37, 0.38, 0.35, 0.31]}, {"donor": "H₂O", "B3LYP-D4_lengths_Å": [2.722, 2.764, 2.787, 2.791, 2.836], "ωB97M-V_bond_orders": [0.21, 0.2, 0.19, 0.18, 0.17]}], "ωB97M-V_charges_e": {"La": 1.59, "C₆H₄O₂, on average": -1.4, "H₂O, on average": 0.04}, "most_positive_proton": {"on": "O", "ωB97M-V_charge_e": 0.417, "B3LYP-D4_bond_length_Å": 0.969}, "ωB97M-V_levels_eV": {"highest filled": -7.074, "lowest empty": 0.574}, "ωB97M-V_dipole_D": 7.41, "ωB97M-V_SMD_solvation_energy_kJ_per_mol": -312.8, "B3LYP-D4_zero_point_energy_kJ_per_mol": 764.2, "symmetry_number": 0.5, "searched": {"relaxations by the learned potential": 480, "constitutions ranked by DFT": 64, "forms that DFT began to relax": 18}, "other_forms": [{"form": "[La(C₆H₄O₂)₂(H₂O)₃]⁻", "spin": "singlet", "shape": "capped octahedral", "donors": {"phenolic O of C₆H₄O₂": 4, "H₂O": 3}, "free_energy_above_it_with_no_outer_waters_kJ_per_mol": {"ωB97M-V": -4.5, "PBE0-D3(BJ)": -9.6, "r²SCAN-D4": -1.3, "LC-ωPBE-D3(BJ)": -10.8}}, {"form": "[La(C₆H₄O₂)₂(H₂O)₅]⁻", "spin": "singlet", "shape": "dodecahedral", "donors": {"phenolic O of C₆H₄O₂": 3, "H₂O": 5}, "free_energy_above_it_with_no_outer_waters_kJ_per_mol": {"ωB97M-V": 11.2, "PBE0-D3(BJ)": 4.0, "r²SCAN-D4": 7.3, "LC-ωPBE-D3(BJ)": 7.3}}], "B3LYP-D4_harmonic_wavenumbers_cm⁻¹": "11 19 33 39 45 50 58 62 70 84 96 103 107 114 125 137 146 148 166 178 188 205 214 228 237 251 261 278 291 307 315 320 361 380 388 395 408 435 446 454 483 486 516 521 585 586 588 588 606 608 677 749 752 756 762 772 779 795 802 834 852 866 866 882 888 932 934 972 973 1044 1045 1104 1105 1138 1140 1225 1226 1282 1284 1286 1290 1344 1345 1463 1464 1509 1511 1565 1567 1572 1578 1584 1604 1604 1615 1615 3151 3152 3155 3156 3167 3168 3180 3181 3239 3276 3347 3390 3471 3802 3812 3813 3815 3816", "B3LYP-D4_atoms_Å": "La 0.000 0.000 0.000; O 1.169 -2.089 -0.710; C 0.766 -2.723 -1.813; C 1.493 -3.777 -2.394; C 1.048 -4.420 -3.561; C -0.141 -4.012 -4.169; C -0.885 -2.961 -3.606; C -0.459 -2.307 -2.439; O -1.154 -1.310 -1.873; H 2.425 -4.090 -1.912; H 1.636 -5.237 -3.989; H -0.498 -4.504 -5.079; H -1.821 -2.633 -4.071; O 0.324 2.429 0.599; C 1.570 2.874 0.800; C 1.851 4.183 1.226; C 3.171 4.621 1.427; C 4.234 3.744 1.203; C 3.975 2.430 0.777; C 2.664 1.971 0.571; O 2.390 0.726 0.156; H 1.010 4.863 1.398; H 3.358 5.646 1.759; H 5.266 4.073 1.355; H 4.801 1.734 0.596; O -1.108 1.079 2.319; O 0.858 -1.826 1.889; O 1.386 0.739 -2.307; O -2.242 -1.660 0.510; O -1.922 1.181 -1.523; H -2.055 1.278 2.274; H -0.649 1.853 1.891; H 1.679 -1.547 2.322; H 1.141 -2.283 1.059; H 2.077 0.756 -1.597; H 1.573 -0.054 -2.832; H -2.092 -1.723 -0.471; H -3.086 -1.195 0.613; H -1.856 0.363 -2.068; H -1.590 1.899 -2.084", "forms_compared_with_outer_waters": {"about": "Each is from its own search, and as DFT left it. Their free energies are by ωB97M-V and the learned potential's vibrations, and are unsure by about 10 kJ/mol. ", "forms": [{"form": "[La(C₆H₄O₂)₂(H₂O)₅]⁻", "spin": "singlet", "shape": "tricapped trigonal prismatic", "donors": {"phenolic O of C₆H₄O₂": 4, "H₂O": 5}, "free_energy_kJ_per_mol": 0}, {"form": "[La(C₆H₄O₂)₂(H₂O)₃]⁻", "spin": "singlet", "shape": "capped octahedral", "donors": {"phenolic O of C₆H₄O₂": 4, "H₂O": 3}, "free_energy_kJ_per_mol": 10}]}, "its_clusters_with_outer_waters": [{"hydrogen_bonds_given_to_the_outer_waters": 8, "hydrogen_bonds_taken_from_them": 10, "ωB97M-V_charge_on_them_e": -0.38, "B3LYP-D4_bonds_to_the_centre_Å": {"phenolic O of C₆H₄O₂": [2.539, 2.555, 2.555, 2.614], "H₂O": [2.669, 2.713, 2.746, 2.759, 2.911]}, "ωB97M-V_chemical_potential_less_that_with_no_outer_waters_kJ_per_mol": -79.9}], "the_first_cluster's_B3LYP-D4_atoms_Å": "La 0.000 0.000 0.000; O 1.360 -2.080 -0.590; C 1.190 -2.662 -1.785; C 2.113 -3.576 -2.320; C 1.913 -4.150 -3.587; C 0.779 -3.815 -4.329; C -0.157 -2.908 -3.805; C 0.028 -2.323 -2.543; O -0.835 -1.446 -2.011; H 2.996 -3.831 -1.727; H 2.647 -4.856 -3.985; H 0.614 -4.254 -5.316; H -1.049 -2.642 -4.379; O 0.246 2.543 -0.049; C 1.479 3.064 0.061; C 1.768 4.407 -0.228; C 3.072 4.909 -0.099; C 4.104 4.067 0.322; C 3.833 2.721 0.616; C 2.534 2.202 0.495; O 2.235 0.925 0.772; H 0.952 5.058 -0.556; H 3.274 5.958 -0.330; H 5.123 4.450 0.424; H 4.632 2.052 0.949; O -1.618 0.830 2.013; O 0.503 -1.292 2.281; O 1.276 0.857 -2.275; O -1.971 -2.124 0.284; O -2.351 1.000 -1.041; H -2.511 0.480 1.825; H -1.710 1.813 1.957; H 1.228 -0.833 2.766; H 0.827 -2.206 2.124; H 1.688 1.696 -2.013; H 2.035 0.295 -2.583; H -1.756 -2.048 -0.682; H -2.803 -1.626 0.428; H -2.544 0.611 -1.927; H -2.196 1.950 -1.227; O -1.372 3.521 -1.883; H -1.163 3.039 -2.716; H -0.680 3.217 -1.223; O -2.482 -0.179 -3.491; H -1.842 -0.799 -2.991; H -3.200 -0.726 -3.840; O 2.608 0.202 3.263; H 2.528 0.550 2.323; H 2.301 0.924 3.830; O -0.655 1.861 -4.038; H -1.365 1.185 -4.009; H 0.067 1.460 -3.505; O -3.936 -0.208 0.775; H -3.561 0.348 0.049; H -4.897 -0.095 0.748; O 3.470 -0.620 -2.932; H 3.716 -0.729 -1.976; H 3.132 -1.498 -3.177; O 1.301 -3.815 1.367; H 1.359 -3.196 0.575; H 0.388 -4.184 1.320; O -1.351 -4.627 1.134; H -1.776 -4.802 1.987; H -1.676 -3.732 0.862; O 2.989 -5.854 0.636; H 2.385 -5.127 0.931; H 3.284 -6.276 1.456; O -1.532 3.546 1.656; H -0.829 3.259 1.007; H -2.252 3.890 1.085; O 3.785 -1.020 -0.239; H 2.966 -1.577 -0.340; H 3.379 -0.209 0.167; O -3.410 4.419 -0.291; H -2.754 4.163 -0.981; H -3.480 5.383 -0.355"}], "run_times": ["a search by a learned potential (OrbMol-v2, with a cheap continuum), with single points and forces by B3LYP-D4 in C-PCM water in PySCF, 2 runs (37 to 40 atoms): 2,212 to 2,438 s each on 8 vCPUs (AMD EPYC).", "relaxation of the likeliest forms by B3LYP-D4 in C-PCM water, in PySCF, 5 runs (37 to 46 atoms): 235 to 6,129 s each on 16 vCPUs (AMD EPYC, Intel Xeon).", "a search by a learned potential (OrbMol-v2, with a cheap continuum and a closed-shell stand-in for the centre), with single points and forces by B3LYP-D4 in C-PCM water in PySCF, 2 runs (37 atoms): 1,911 to 3,072 s each on 8 vCPUs (AMD EPYC).", "a search by a learned potential (OrbMol-v2, with a cheap continuum), with single points by B3LYP-D4 in C-PCM water in PySCF, 2 runs (3 to 12 atoms): 18 to 85 s each on 8 vCPUs (AMD EPYC).", "relaxation of the likeliest forms by B3LYP-D4 in C-PCM water, in PySCF, 2 runs (3 to 12 atoms): 17 to 85 s each on 4 vCPUs (AMD EPYC).", "vibrations by B3LYP-D4 in C-PCM water, in PySCF, 2 runs (3 to 12 atoms): 5 to 221 s each on 4 vCPUs (AMD EPYC).", "def2-TZVPD single points in PySCF, in four functionals in SMD water, and in ωB97M-V also in C-PCM and a vacuum, 3 runs (3 to 22 atoms): 11 to 961 s each on 4 vCPUs (AMD EPYC, Intel Xeon).", "def2-TZVPD single points in PySCF, in four functionals in SMD water, and in ωB97M-V also in C-PCM and a vacuum, 5 runs (28 to 37 atoms): 973 to 2,412 s each on 8 vCPUs (AMD EPYC, Intel Xeon).", "vibrations by B3LYP-D4 in C-PCM water, in PySCF, 2 runs (28 to 31 atoms): 1,204 to 1,578 s each on 16 vCPUs (AMD EPYC).", "vibrations by B3LYP-D4 in C-PCM water, in PySCF, 6 runs (34 to 40 atoms): 1,304 to 2,942 s each on 32 vCPUs (AMD EPYC, Intel Xeon).", "a search of outer waters by a learned potential (OrbMol-v2, with a cheap continuum), 6 runs (48 to 76 atoms): 1,015 to 2,289 s each on 32 vCPUs (AMD EPYC, Intel Xeon).", "relaxation with outer waters by B3LYP-D4 in C-PCM water, in PySCF, 6 runs (70 to 76 atoms): 1,250 to 3,202 s each on 32 vCPUs (AMD EPYC, Intel Xeon).", "a search of outer waters by a learned potential (OrbMol-v2, with a cheap continuum), with a closed-shell stand-in for the centre, 3 runs (70 to 76 atoms): 1,298 to 3,172 s each on 32 vCPUs (AMD EPYC, Intel Xeon).", "vibrations with outer waters by B3LYP-D4 in C-PCM water, in PySCF, 18 runs (48 to 76 atoms): 985 to 7,314 s each on 32 vCPUs (AMD EPYC, Intel Xeon).", "def2-TZVPD single points in PySCF, in three functionals in SMD water, 3 runs (70 to 76 atoms): 1,380 to 1,820 s each on 60 vCPUs (AMD EPYC, Intel Xeon).", "relaxation with outer waters by B3LYP-D4 in C-PCM water, in PySCF, 3 runs (48 atoms): 545 to 1,096 s each on 16 vCPUs (AMD EPYC).", "def2-TZVPD single points in PySCF, in three functionals in SMD water, 3 runs (48 atoms): 778 to 1,150 s each on 16 vCPUs (AMD EPYC, Intel Xeon).", "a search by a learned potential, with no result as it ran out of memory: 2,265 s on 16 vCPUs (AMD EPYC).", "a search by a learned potential (OrbMol-v2, with a cheap continuum), with single points and forces by B3LYP-D4 in C-PCM water in PySCF (46 atoms): 1,494 s on 32 vCPUs (AMD EPYC).", "a search by a learned potential (OrbMol-v2, with a cheap continuum and a closed-shell stand-in for the centre), with single points and forces by B3LYP-D4 in C-PCM water in PySCF (46 atoms): 4,084 s on 16 vCPUs (Intel Xeon).", "def2-TZVPD single points in PySCF, in four functionals in SMD water, and in ωB97M-V also in C-PCM and a vacuum, 7 runs (34 to 43 atoms): 1,492 to 3,237 s each on 16 vCPUs (AMD EPYC, Intel Xeon)."]}